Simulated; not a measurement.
{"formula": "GaAsO4", "space_group": "P3_121", "property": "relaxed structure and ground state", "method": {"name": "r²SCAN", "program": "dft", "in_general": "The crystal is relaxed with density functional theory in a plane-wave PAW code, using r²SCAN, a meta-GGA functional, with spin. DFT starts from a learned potential's guess (PET-MAD or PET-OMat) where that lies near the starting structure, and from the starting structure too where the guess goes far. A few collinear magnetic orders are tried wherever a moment survives, and the relaxation keeps the starting symmetry unless such an order lowers it. All this is at 0 K, for perfectly ordered crystals, without zero-point energy, spin–orbit coupling, a Hubbard U or long-range dispersion forces."}, "structure": {"cell": {"a": 4.999, "c": 11.439}, "sites": [["Ga", "3a", 0.451, 0, "1/3"], ["As", "3b", 0.4491, 0, "5/6"], ["O", "6c", 0.0801, 0.6825, 0.2836], ["O", "6c", 0.1014, 0.7044, 0.7949]], "relaxed_in": "r²SCAN", "starting_structure": "a measured one from the Crystallography Open Database", "before_relaxation": {"space_group": "P3_121", "cell": {"a": 4.993, "c": 11.366}, "sites": [["Ga", "3a", 0.4504, 0, "1/3"], ["As", "3b", 0.4499, 0, "5/6"], ["O", "6c", 0.091, 0.6915, 0.2859], ["O", "6c", 0.0955, 0.6965, 0.7912]]}}, "values": {"volume_Å3_per_atom": 13.75, "density_g_per_cm3": 4.2, "formation_energy_eV_per_atom": -1.65, "cohesive_energy_eV_per_atom": 4.5, "band_gap_eV": 4.13, "least_direct_gap_eV": 4.2, "magnetic_order": "none"}, "measured": ["Measured at 293 K: a = 4.993 Å and c = 11.366 Å (Revue de Chimie Minerale 20, 338, 1983; COD 1518033). The relaxed volume is 0.9% larger. In the measured cell, the relaxed fractional coordinates put every atom within 0.06 Å of its measured place."], "notes_on_the_results": {"notes": ["Relaxed GaAsO₄: space group P3_121, 18 atoms in the primitive cell, 13.75 Å³ per atom, 4.20 g/cm³", "Neighbours: Ga has 4 O (2 at 1.83 and 2 at 1.84 Å) [GaO₄ tetrahedron, angles 105 to 113°]. As has 4 O (2 at 1.68 and 2 at 1.69 Å) [AsO₄ tetrahedron, angles 107 to 113°]. O1 has 1 As at 1.69 Å and 1 Ga at 1.83 Å (As–O–Ga 129°). O2 has 1 As at 1.68 Å and 1 Ga at 1.84 Å (As–O–Ga 128°).", "Formation energy: −1.650 eV per atom, from α-Ga (space group Cmce), black As (space group Cmce, not its usual form) and O₂ molecules.", "Magnetism: no moments survive from a start with parallel spins.", "Band gap (r²SCAN): 4.13 eV, indirect, from M to Γ. The least direct gap is 4.20 eV, at Γ."]}, "run_times": {"this_calculation": ["r²SCAN single point, 2 runs (18 atoms): 12 s (50 k-points, spin-polarised) and 46 s (243 k-points) on 4 vCPUs.", "r²SCAN relaxation (18 atoms, 50 k-points, 5 steps): 36 s on 4 vCPUs (AMD EPYC 7R13).", "r²SCAN single point with band energies, 2 runs (18 atoms, 50 k-points): 13 s (bands at 23 k-points) and 47 s (bands at 52 k-points) on 4 vCPUs (Intel Xeon).", "Together these used 10 vCPU-minutes."]}}